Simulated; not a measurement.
{"series": "recombinative desorption, as the crystal changes (reaction: Cl* + H* → HCl(g); face: (001)-2×1; cover of the other sites: none; strain: that of growth on Si; at neighbouring atoms of two dimers in one row (Ge–Cl and Ge–H))", "what_changes": "the crystal", "about": "These values are gathered from the members' own records, and the series may have further members that aren't given here. A pair of members is compared in the methods that have both. The methods disagree on it if two put it in opposite orders, each by more than any stated margin, and it's otherwise too close to tell if one is within that margin. Signs are counted likewise. A percentage is null where the mean size is within the margin. Agreement between methods doesn't show that they're right.", "quantities": [{"quantity": "the barrier from the lowest earlier minimum on the surface to the saddle, in eV", "methods_and_checks": ["Plane-wave PAW DFT on slabs in the DFT code, with no zero-point terms. A learned potential proposed the structures, r²SCAN+rVV10 converged them, and any other method is a single point on those. This sort of step missed our check against measurements. Against 6 measured barriers to the desorption of H₂ from Si, Ge and diamond, and of HCl and HBr from Ge, with zero-point terms added and the lowest of our mechanisms for each, r²SCAN+rVV10 was off by 0.33 eV on average (15% of their mean size), and too high in 4. On the same structures the error was 0.34 eV (15%) in HSE06-D3(BJ), 0.43 eV (19%) in rev-vdW-DF2, 0.49 eV (21%) in RPBE. Of 8 differences over 0.3 eV between those cases, r²SCAN+rVV10 had the right sign in 8, and was off by 0.63 eV (39%) on average. Most of the references rest on desorption peaks with an assumed prefactor, and are uncertain by about 15%. The largest misses, on diamond, are each for one mechanism. RPBE has no dispersion term, so can put a state that dispersion binds, as it does a large adsorbed molecule, far too high. The methods' agreement is therefore also counted without it."], "members": [{"member": "Si", "note": "Its own record lists a doubt.", "r²SCAN+rVV10": 1.44, "HSE06-D3(BJ)": 1.37, "rev-vdW-DF2": 1.01, "RPBE": 1.06}, {"member": "Si₀.₅Ge₀.₅", "note": "Its own record lists a doubt. Its saddle is very loose, or another motion's.", "r²SCAN+rVV10": 1.39, "HSE06-D3(BJ)": 1.32, "rev-vdW-DF2": 1.15, "RPBE": 1.11}, {"member": "Si₀.₇₅Ge₀.₂₅", "note": "Its own record lists a doubt. Its saddle is very loose, or another motion's.", "r²SCAN+rVV10": 1.41, "HSE06-D3(BJ)": 1.33, "rev-vdW-DF2": 1.17, "RPBE": 1.13}], "agreement": {"margin": 0.03, "all methods but RPBE": {"on_each_member's_sign": {"agree": 3, "disagree": 0}, "on_each_pair's_order": {"agree": 0, "disagree": 2, "too_close_to_tell": 1}}, "all methods": {"on_each_member's_sign": {"agree": 3, "disagree": 0}, "on_each_pair's_order": {"agree": 0, "disagree": 2, "too_close_to_tell": 1}}, "HSE06-D3(BJ) against r²SCAN+rVV10": {"on_each_member's_sign": {"agree": 3, "disagree": 0}, "on_each_pair's_order": {"agree": 1, "disagree": 0, "too_close_to_tell": 2}, "mean_difference": -0.0733, "mean_absolute_difference_as_percent_of_the_mean_size": 5.2, "mean_absolute_difference_in_changes_between_members_as_percent_of_their_mean_size": 20.0}, "rev-vdW-DF2 against r²SCAN+rVV10": {"on_each_member's_sign": {"agree": 3, "disagree": 0}, "on_each_pair's_order": {"agree": 0, "disagree": 1, "too_close_to_tell": 2}, "mean_difference": -0.303, "mean_absolute_difference_as_percent_of_the_mean_size": 21.5, "mean_absolute_difference_in_changes_between_members_as_percent_of_their_mean_size": 380.0}, "RPBE against r²SCAN+rVV10": {"on_each_member's_sign": {"agree": 3, "disagree": 0}, "on_each_pair's_order": {"agree": 0, "disagree": 1, "too_close_to_tell": 2}, "mean_difference": -0.313, "mean_absolute_difference_as_percent_of_the_mean_size": 22.2, "mean_absolute_difference_in_changes_between_members_as_percent_of_their_mean_size": 200.0}}}, {"quantity": "the largest rise on the whole way from the reactants to the products, any desorption included, in eV", "methods_and_checks": ["Plane-wave PAW DFT on slabs in the DFT code, with no zero-point terms. A learned potential proposed the structures, r²SCAN+rVV10 converged them, and any other method is a single point on those. This sort of step missed our check against measurements. Against 6 measured barriers to the desorption of H₂ from Si, Ge and diamond, and of HCl and HBr from Ge, with zero-point terms added and the lowest of our mechanisms for each, r²SCAN+rVV10 was off by 0.33 eV on average (15% of their mean size), and too high in 4. On the same structures the error was 0.34 eV (15%) in HSE06-D3(BJ), 0.43 eV (19%) in rev-vdW-DF2, 0.49 eV (21%) in RPBE. Of 8 differences over 0.3 eV between those cases, r²SCAN+rVV10 had the right sign in 8, and was off by 0.63 eV (39%) on average. Most of the references rest on desorption peaks with an assumed prefactor, and are uncertain by about 15%. The largest misses, on diamond, are each for one mechanism. RPBE has no dispersion term, so can put a state that dispersion binds, as it does a large adsorbed molecule, far too high. The methods' agreement is therefore also counted without it."], "members": [{"member": "Si", "note": "Its own record lists a doubt.", "r²SCAN+rVV10": 1.86, "HSE06-D3(BJ)": 1.77, "rev-vdW-DF2": 1.36, "RPBE": 1.06}, {"member": "Si₀.₅Ge₀.₅", "note": "Its own record lists a doubt.", "r²SCAN+rVV10": 1.73, "HSE06-D3(BJ)": 1.67, "rev-vdW-DF2": 1.43, "RPBE": 1.11}, {"member": "Si₀.₇₅Ge₀.₂₅", "note": "Its own record lists a doubt.", "r²SCAN+rVV10": 1.74, "HSE06-D3(BJ)": 1.68, "rev-vdW-DF2": 1.45, "RPBE": 1.13}], "agreement": {"margin": 0.03, "all methods but RPBE": {"on_each_member's_sign": {"agree": 3, "disagree": 0}, "on_each_pair's_order": {"agree": 0, "disagree": 2, "too_close_to_tell": 1}}, "all methods": {"on_each_member's_sign": {"agree": 3, "disagree": 0}, "on_each_pair's_order": {"agree": 0, "disagree": 2, "too_close_to_tell": 1}}, "HSE06-D3(BJ) against r²SCAN+rVV10": {"on_each_member's_sign": {"agree": 3, "disagree": 0}, "on_each_pair's_order": {"agree": 2, "disagree": 0, "too_close_to_tell": 1}, "mean_difference": -0.07, "mean_absolute_difference_as_percent_of_the_mean_size": 3.9, "mean_absolute_difference_in_changes_between_members_as_percent_of_their_mean_size": 23.1}, "rev-vdW-DF2 against r²SCAN+rVV10": {"on_each_member's_sign": {"agree": 3, "disagree": 0}, "on_each_pair's_order": {"agree": 0, "disagree": 2, "too_close_to_tell": 1}, "mean_difference": -0.363, "mean_absolute_difference_as_percent_of_the_mean_size": 20.5, "mean_absolute_difference_in_changes_between_members_as_percent_of_their_mean_size": 161.5}, "RPBE against r²SCAN+rVV10": {"on_each_member's_sign": {"agree": 3, "disagree": 0}, "on_each_pair's_order": {"agree": 0, "disagree": 2, "too_close_to_tell": 1}, "mean_difference": -0.677, "mean_absolute_difference_as_percent_of_the_mean_size": 38.1, "mean_absolute_difference_in_changes_between_members_as_percent_of_their_mean_size": 146.2}}}, {"quantity": "the reaction energy, in eV", "methods_and_checks": ["Plane-wave PAW DFT on slabs in the DFT code, with no zero-point terms. A learned potential proposed the structures, r²SCAN+rVV10 converged them, and any other method is a single point on those. This sort of step missed our check against measurements. Against 6 measured barriers to the desorption of H₂ from Si, Ge and diamond, and of HCl and HBr from Ge, with zero-point terms added and the lowest of our mechanisms for each, r²SCAN+rVV10 was off by 0.33 eV on average (15% of their mean size), and too high in 4. On the same structures the error was 0.34 eV (15%) in HSE06-D3(BJ), 0.43 eV (19%) in rev-vdW-DF2, 0.49 eV (21%) in RPBE. Of 8 differences over 0.3 eV between those cases, r²SCAN+rVV10 had the right sign in 8, and was off by 0.63 eV (39%) on average. Most of the references rest on desorption peaks with an assumed prefactor, and are uncertain by about 15%. The largest misses, on diamond, are each for one mechanism. RPBE has no dispersion term, so can put a state that dispersion binds, as it does a large adsorbed molecule, far too high. The methods' agreement is therefore also counted without it."], "members": [{"member": "Si", "note": "Its own record lists a doubt.", "r²SCAN+rVV10": 1.86, "HSE06-D3(BJ)": 1.77, "rev-vdW-DF2": 1.36, "RPBE": 1.03}, {"member": "Si₀.₅Ge₀.₅", "note": "Its own record lists a doubt.", "r²SCAN+rVV10": 1.73, "HSE06-D3(BJ)": 1.67, "rev-vdW-DF2": 1.43, "RPBE": 1.07}, {"member": "Si₀.₇₅Ge₀.₂₅", "note": "Its own record lists a doubt.", "r²SCAN+rVV10": 1.74, "HSE06-D3(BJ)": 1.68, "rev-vdW-DF2": 1.45, "RPBE": 1.1}], "agreement": {"margin": 0.03, "all methods but RPBE": {"on_each_member's_sign": {"agree": 3, "disagree": 0}, "on_each_pair's_order": {"agree": 0, "disagree": 2, "too_close_to_tell": 1}}, "all methods": {"on_each_member's_sign": {"agree": 3, "disagree": 0}, "on_each_pair's_order": {"agree": 0, "disagree": 2, "too_close_to_tell": 1}}, "HSE06-D3(BJ) against r²SCAN+rVV10": {"on_each_member's_sign": {"agree": 3, "disagree": 0}, "on_each_pair's_order": {"agree": 2, "disagree": 0, "too_close_to_tell": 1}, "mean_difference": -0.07, "mean_absolute_difference_as_percent_of_the_mean_size": 3.9, "mean_absolute_difference_in_changes_between_members_as_percent_of_their_mean_size": 23.1}, "rev-vdW-DF2 against r²SCAN+rVV10": {"on_each_member's_sign": {"agree": 3, "disagree": 0}, "on_each_pair's_order": {"agree": 0, "disagree": 2, "too_close_to_tell": 1}, "mean_difference": -0.363, "mean_absolute_difference_as_percent_of_the_mean_size": 20.5, "mean_absolute_difference_in_changes_between_members_as_percent_of_their_mean_size": 161.5}, "RPBE against r²SCAN+rVV10": {"on_each_member's_sign": {"agree": 3, "disagree": 0}, "on_each_pair's_order": {"agree": 0, "disagree": 2, "too_close_to_tell": 1}, "mean_difference": -0.71, "mean_absolute_difference_as_percent_of_the_mean_size": 40.0, "mean_absolute_difference_in_changes_between_members_as_percent_of_their_mean_size": 146.2}}}]}